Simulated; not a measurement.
{"formula": "In2O3", "crystal": "In2O3", "space_group": "Ia-3", "property": "how much a point defect lowers the lattice thermal conductivity", "of": {"defect": "Fe between the atoms", "charge": 2, "unpaired_electrons": 4, "masses_amu": {"Fe": 55.8}, "1e20_per_cm3_as_percent_of_the_atoms": 0.13}, "series": ["Defects between the atoms in In2O3, at a charge of +2, as scatterers of heat", "Fe between the atoms in In2O3, at each charge, as a scatterer of heat", "Fe between the atoms in different crystals, at a charge of +2, as a scatterer of heat"], "method": {"programs": "VASP 6.6.1 for the forces, phono3py 4.13 for three-phonon scattering and the Boltzmann equation, FourPhonon 1.3 for four-phonon scattering, and our own scripts for the sum over the three lowest branches, isotope scattering (by Tamura's formula), relaxations, force constants and T-matrix", "steps": ["The defect's spin and starting structure were taken from a separate search of ours in VASP, among several structures.", "It was relaxed in r²SCAN in supercells of 80 and 160 sites, and from r²SCAN's structure in HSE06 and in PBEsol in 80, each at that method's own lattice constants, in a uniform background charge, with its spin held. Its distances and stretching constants are given for the large supercell in r²SCAN, and for the small one in the other two. ", "In each of those, force constants were calculated for the guest and its first neighbours, and for any far-moved or spin-bearing atoms and their neighbours, by moves of ±0.02 Å, with symmetry used for equivalent atoms. HSE06 and PBEsol take the change from the small supercell to the large one from r²SCAN. Further out, to about 9 Å, the change in the force constants comes from the defect's strain and the pure crystal's third-order constants.", "Each phonon's rate of scattering is the T-matrix's, which holds to all orders for one defect in an endless crystal (after Mingo and others, 2010). It's averaged over the defect's orientations, multiplied by the concentration, and added to the phonon's other rates. A rate that is given for a frequency is a weighted mean over the phonons within about 12% of it, each scaled to it as the fourth power (or within about 20% and as the square, for the pure crystal's). So near a sharp resonance it can be far from the rate at that very frequency. Mass and bonds interfere, so their separate parts don't add up to the whole. A resonance here is a frequency at which one scattering channel's phase shift rises through an odd multiple of π/2, where that channel scatters as strongly as it can. It may be sharp or very broad, and is counted only if the shift goes on by at least 0.1π before it falls back. The shifts are found with the crystal's spectrum smoothed over about 0.2% of its highest frequency, so a resonance that needs a sharper feature of that spectrum, such as a flat band's edge, isn't counted. In 200 tests on coarser grids of frequencies and wavevectors, 96% gave the same result within 3%. In the others the lowest resonance moved by up to 60%, or was found on only one grid.", "The pure crystal was relaxed in each method, at 0 K and with no thermal expansion. HSE06's was relaxed in r²SCAN with the hybrid's change in the forces and stress added, as found in a supercell of 80 atoms.", "Its harmonic force constants come from moving each atom by ±0.02 Å, in r²SCAN in a supercell of 160 atoms. HSE06's and PBEsol's are those, plus the method's own difference from r²SCAN in 80 atoms. Each supercell has one k-point, away from Γ, and a cutoff of 420 eV. The dipoles' long-range part has VASP's Born charges in PBEsol, and the electronic permittivity in r²SCAN from our DFT code. It's multiplied by 1.06 in HSE06 and 0.88 in PBEsol, as fitted to their distant force constants.", "Its third- and fourth-order constants were fitted to the forces in small, randomly shaken supercells, in r²SCAN and in PBEsol. HSE06 has no fit of its own. It takes r²SCAN's, with the third order multiplied by 1.03, the ratio of the two methods' cubic forces in one shaken supercell.", "The conductivity is the lattice's alone, with three-phonon, four-phonon and natural isotope scattering, and is a mean over directions unless one is named. Relaxation times were summed over a mesh of 343 wavevectors, except in the three lowest branches, which our own script summed over 6,000 distinct ones that crowd towards Γ. There the three- and four-phonon rates are interpolated, with the three-phonon ones near Γ calculated on meshes two and four times as fine. For longer waves than were calculated, both are taken to fall as the square of the frequency. What the full solution of the Boltzmann equation adds to the relaxation times' result was taken from a mesh of 125 wavevectors, and the tunnelling between branches was added."], "known_error": "This method missed our pass mark against measurements at 300 K. For 11 impurities that give few free carriers, r²SCAN's added thermal resistivity is typically off by a factor of 1.6, either way, where the mark was 1.5. The worst three are off by 2.5 to 3, and the conductivity itself typically by 22%. Of 21 pairs of their samples that differ clearly, 15 are in the right order. A twelfth impurity gave no result. No oxide or interstitial is in that check. It's much worse for dopants that give free carriers. For five in Si, 3C-SiC and GaN, the measured added resistivity is typically four times r²SCAN's, and can be far more, probably because the carriers' own scattering is left out. So these values aren't those of a crystal with that many free carriers. The change in the force constants is cut off beyond the nearest atoms, in every method alike. Against r²SCAN's own forces for a frozen sound wave, on ten dopants, that put the bonds' part of the scattering off by about 10% in the middle of the acoustic band, and by a typical factor of 1.5 (2.7 at worst) at the lowest frequencies tested, either way. Against published calculations of 12 defects, r²SCAN's added resistivity is within 40% for nine. For three shallow dopants it's about two to four times smaller than theirs, which we haven't explained."}, "results": {"r²SCAN": {"mean_conductivity_at_300_K_without_free_carriers_W_per_m_K": {"pure": 12.9, "1e17 per cm³": 12.9, "1e18 per cm³": 12.7, "1e19 per cm³": 11.4, "1e20 per cm³": 7.4, "1e21 per cm³": 3.41}, "defects_per_cm3_that_lower_it_by": {"a tenth": 8.4e+18, "half": 1.6e+20}, "with_1e20_defects_per_cm3": {"fall_at_300_K_percent": 43, "added_thermal_resistivity_at_300_K_m_K_per_kW": 58, "conductivity_at_300_K_with_part_of_the_scattering_W_per_m_K": {"the change of the bonds alone, as if the guest had no mass": 7.55}, "other_conductivities_W_per_m_K": {"at 200 K": {"pure": 22.4, "with_defects": 10.1}, "at 400 K": {"pure": 9.29, "with_defects": 6.05}, "at 600 K": {"pure": 6.12, "with_defects": 4.56}, "with boundaries that limit free paths to 20 nm, at 300 K": {"pure": 3.85, "with_defects": 3.05}, "with boundaries that limit free paths to 100 nm, at 300 K": {"pure": 6.41, "with_defects": 4.19}, "with boundaries that limit free paths to 1000 nm, at 300 K": {"pure": 10.1, "with_defects": 5.65}}, "below_which_half_of_the_heat_is_carried_by_relaxation_times_at_300_K": {"frequency_THz": {"pure": 1.6}, "free_path_nm": {"pure": 140}}, "mean_scattering_rates_of_phonons_at_300_K_per_ns": {"0.5 THz": {"by_the_defects": 0.39, "by_their_bonds_alone": 0.37, "in_the_pure_crystal": 4.0}, "1 THz": {"by_the_defects": 11, "by_their_bonds_alone": 42, "in_the_pure_crystal": 14}, "1.5 THz": {"by_the_defects": 100, "by_their_bonds_alone": 75, "in_the_pure_crystal": 30}, "2 THz": {"in_the_pure_crystal": 52}, "4 THz": {"by_the_defects": 94, "by_their_bonds_alone": 90, "in_the_pure_crystal": 190}}}, "lowest_resonance": {"frequency_THz": 0.82}, "the_guest's_neighbours": [{"to": "3 O", "distance_Å": 1.92, "stretching_constant_eV_per_Å2": 8.2}, {"to": "1 In", "distance_Å": 2.51, "stretching_constant_eV_per_Å2": 7.9}], "principal_stiffnesses_against_moving_that_atom_alone_eV_per_Å2": {"Fe": [11.9, 15.2, 15.2]}}, "HSE06": {"mean_conductivity_at_300_K_without_free_carriers_W_per_m_K": {"pure": 12.3, "1e17 per cm³": 12.3, "1e18 per cm³": 12.1, "1e19 per cm³": 10.9, "1e20 per cm³": 7.19, "1e21 per cm³": 3.44}, "defects_per_cm3_that_lower_it_by": {"a tenth": 8.3e+18, "half": 1.7e+20}, "with_1e20_defects_per_cm3": {"fall_at_300_K_percent": 41, "added_thermal_resistivity_at_300_K_m_K_per_kW": 58, "conductivity_at_300_K_with_part_of_the_scattering_W_per_m_K": {"the change of the bonds alone, as if the guest had no mass": 7.43}, "other_conductivities_W_per_m_K": {"at 200 K": {"pure": 21.1, "with_defects": 9.83}, "at 400 K": {"pure": 8.93, "with_defects": 5.88}, "at 600 K": {"pure": 5.99, "with_defects": 4.48}, "with boundaries that limit free paths to 20 nm, at 300 K": {"pure": 3.85, "with_defects": 3.0}, "with boundaries that limit free paths to 100 nm, at 300 K": {"pure": 6.29, "with_defects": 4.04}, "with boundaries that limit free paths to 1000 nm, at 300 K": {"pure": 9.77, "with_defects": 5.47}}, "below_which_half_of_the_heat_is_carried_by_relaxation_times_at_300_K": {"frequency_THz": {"pure": 1.6}, "free_path_nm": {"pure": 130}}, "mean_scattering_rates_of_phonons_at_300_K_per_ns": {"0.5 THz": {"in_the_pure_crystal": 4.2}, "1 THz": {"in_the_pure_crystal": 14}, "1.5 THz": {"in_the_pure_crystal": 32}, "2 THz": {"in_the_pure_crystal": 55}, "4 THz": {"in_the_pure_crystal": 210}}}, "the_guest's_neighbours": [{"to": "3 O", "distance_Å": 2.04, "stretching_constant_eV_per_Å2": 3.4}, {"to": "3 O", "distance_Å": 2.42, "stretching_constant_eV_per_Å2": -0.9}, {"to": "1 In", "distance_Å": 2.52, "stretching_constant_eV_per_Å2": 7.8}], "principal_stiffnesses_against_moving_that_atom_alone_eV_per_Å2": {"Fe": [9.7, 9.7, 10.0]}}, "PBEsol": {"mean_conductivity_at_300_K_without_free_carriers_W_per_m_K": {"pure": 12.2, "1e17 per cm³": 12.2, "1e18 per cm³": 12.1, "1e19 per cm³": 11.0, "1e20 per cm³": 7.48, "1e21 per cm³": 3.66}, "defects_per_cm3_that_lower_it_by": {"a tenth": 1e+19, "half": 2.1e+20}, "with_1e20_defects_per_cm3": {"fall_at_300_K_percent": 39, "added_thermal_resistivity_at_300_K_m_K_per_kW": 52, "conductivity_at_300_K_with_part_of_the_scattering_W_per_m_K": {"the change of the bonds alone, as if the guest had no mass": 7.73}, "other_conductivities_W_per_m_K": {"at 200 K": {"pure": 21.1, "with_defects": 10.4}, "at 400 K": {"pure": 8.81, "with_defects": 6.03}, "at 600 K": {"pure": 5.85, "with_defects": 4.5}, "with boundaries that limit free paths to 20 nm, at 300 K": {"pure": 3.67, "with_defects": 2.91}, "with boundaries that limit free paths to 100 nm, at 300 K": {"pure": 6.1, "with_defects": 4.05}, "with boundaries that limit free paths to 1000 nm, at 300 K": {"pure": 9.62, "with_defects": 5.65}}, "below_which_half_of_the_heat_is_carried_by_relaxation_times_at_300_K": {"frequency_THz": {"pure": 1.5}, "free_path_nm": {"pure": 130}}, "mean_scattering_rates_of_phonons_at_300_K_per_ns": {"0.5 THz": {"by_the_defects": 0.26, "by_their_bonds_alone": 0.25, "in_the_pure_crystal": 4.2}, "1 THz": {"by_the_defects": 11, "by_their_bonds_alone": 5.7, "in_the_pure_crystal": 14}, "1.5 THz": {"by_the_defects": 64, "by_their_bonds_alone": 58, "in_the_pure_crystal": 31}, "2 THz": {"by_the_defects": 150, "in_the_pure_crystal": 56}, "4 THz": {"by_the_defects": 88, "by_their_bonds_alone": 87, "in_the_pure_crystal": 190}}}, "lowest_resonance": {"frequency_THz": 1.1}, "the_guest's_neighbours": [{"to": "3 O", "distance_Å": 1.9, "stretching_constant_eV_per_Å2": 8.4}, {"to": "1 In", "distance_Å": 2.49, "stretching_constant_eV_per_Å2": 7.6}], "principal_stiffnesses_against_moving_that_atom_alone_eV_per_Å2": {"Fe": [12.1, 14.5, 14.5]}}}, "structure": {"host": {"cell_in_Å": {"r²SCAN": {"a": 10.176}, "HSE06": {"a": 10.151}, "PBEsol": {"a": 10.17}}, "sites_in_r²SCAN": [["In", "8a", 0.0, 0.0, 0.0], ["In", "24d", 0.2838, 0.0, 0.25], ["O", "48e", 0.0954, 0.1402, 0.6321]], "starting_structure": "a measured one from the Crystallography Open Database"}, "the_guest's_place_in_r²SCAN_as_fractions_of_the_cell": [0.089, 0.089, 0.089], "nearby_atoms_in_r²SCAN_in_Å_from_the_guest_with_x_along_a_and_y_in_the_plane_of_a_and_b": [["Fe", 0.0, 0.0, 0.0], ["O", -1.8, 0.5, 0.44], ["O", 0.44, -1.8, 0.5], ["O", 0.5, 0.44, -1.8], ["In", -1.45, -1.45, -1.45], ["O", 0.06, 2.69, 0.43], ["O", 0.43, 0.06, 2.69], ["O", 2.69, 0.43, 0.06], ["In", 2.08, -0.94, 1.73], ["In", 1.73, 2.08, -0.95], ["In", -0.94, 1.73, 2.08], ["O", 0.11, -2.43, -2.33], ["O", -2.33, 0.11, -2.43], ["O", -2.43, -2.33, 0.11], ["In", -3.11, -0.89, 1.67], ["In", 1.67, -3.11, -0.89], ["In", -0.89, 1.67, -3.11]]}, "notes": {"on all the methods": ["These values are for this defect alone, spread at random, with no clusters or precipitates. The higher concentrations may be far more than the crystal can dissolve.", "A charged defect comes with free carriers or with other defects that balance its charge, and their own scattering is left out, as is any heat that carriers conduct. For a shallow dopant, the free carriers can scatter more than the dopant does.", "The charge's pull on the ions is included only within the supercell. In 16 tests in r²SCAN, carrying it on to 11 Å by Coulomb's law typically raised the added resistivity by about 10% (from −4 to +21%), so it's probably a little low here, unless other charges screen that pull. The rates at the lowest frequencies typically rose by half, and at most nearly threefold, while some others fell. In 56 more tests it moved the lowest resonance by over 10% in about a tenth, and at most by a factor of two.", "Scattering by the defect's spin, or by its hopping between equivalent distortions, is left out.", "Spin–orbit coupling is left out.", "In r²SCAN, the added resistivity at 1e20 per cm³ changes by 3.8% without the finest mesh of wavevectors, by relaxation times.", "The pure crystal's own force constants and scattering rates were calculated once beforehand, in 3,267 core-hours, which the runs below leave out.", "VASP prints its BRMIX warning once in a charged cell's first, rough run, since that starts from neutral atoms' density. That one is harmless."], "on r²SCAN": ["An atom beside the defect is held so loosely that it would move by 0.23 Å (root mean square) along its softest direction at 300 K, against 0.07 Å in the pure crystal. Harmonic force constants describe that poorly, so these values are rough."], "on HSE06": ["The guest is held so loosely that it would move by 0.16 Å (root mean square) along its softest direction at 300 K, against 0.07 Å in the pure crystal. Harmonic force constants describe that poorly, so these values are rough."], "on PBEsol": ["An atom beside the defect is held so loosely that it would move by 0.16 Å (root mean square) along its softest direction at 300 K, against 0.08 Å in the pure crystal. Harmonic force constants describe that poorly, so these values are rough."]}, "run_times": ["r²SCAN relaxation in VASP, 4 runs (81 to 161 atoms): 1,137 to 5,162 s each on 32 vCPUs (AMD EPYC).", "r²SCAN force constants in VASP, 9 runs (81 to 161 atoms): 1,679 to 10,832 s each on 32 vCPUs (AMD EPYC, Intel Xeon).", "the change in the force constants, and the supercell's stability, 4 runs: 1 to 3 s each on 4 vCPUs (AMD EPYC, Intel Xeon).", "the T-matrix, and the Boltzmann equation in phono3py, 3 runs: 266 to 321 s each on 16 vCPUs (Intel Xeon).", "the scattering's phase shifts, for any resonances, 3 runs: 89 to 104 s each on 16 vCPUs (AMD EPYC, Intel Xeon).", "HSE06 relaxation in VASP, 3 runs (81 atoms): 805 to 6,155 s each on 32 vCPUs (AMD EPYC, Intel Xeon).", "HSE06 single point, with the orbitals' phases, in VASP (81 atoms): 766 s on 32 vCPUs (AMD EPYC).", "HSE06 force constants in VASP, 6 runs (81 atoms): 5,448 to 10,186 s each on 32 vCPUs (AMD EPYC, Intel Xeon).", "PBEsol relaxation in VASP (81 atoms): 861 s on 16 vCPUs (Intel Xeon).", "PBEsol force constants in VASP, 2 runs (81 atoms): 2,315 to 3,184 s each on 16 vCPUs (AMD EPYC, Intel Xeon)."]}